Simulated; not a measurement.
{"formula": "C11H11NO2", "space_group": "P2_1", "property": "band gap under pressure", "method": {"name": "r²SCAN+rVV10, from cells of slightly less and more volume with the shape and atoms relaxed, at 0 K", "program": "dft", "known_error": "In our tests of r²SCAN on nine mostly stiff crystals without moments, the gap's dE/d ln V was on average 1.0 eV from the measured one and its dE/dP 7 meV per GPa, though a soft crystal's error per GPa can be many times that."}, "notes": ["Its molecules, chains or layers are only weakly bound to one another, so the modulus, and any slope per GPa, is rough.", "The remaining notes are on the crystal's structure and ground state.", "In a crystal of molecules, the gap in r²SCAN+rVV10 was typically 35 to 45% narrower than by G₀W₀ in our tests."], "structure": {"cell": {"a": 6.554, "b": 6.891, "c": 10, "beta": 103.51}, "sites": [["C", "2a", -0.003, 0, 0.4288], ["C", "2a", 0.0966, 0.0049, 0.5673], ["C", "2a", 0.1114, 0.0319, 0.3299], ["C", "2a", 0.1909, 0.9277, 0.91], ["C", "2a", 0.3116, 0.0424, 0.6104], ["C", "2a", 0.3249, 0.0717, 0.3716], ["C", "2a", 0.3316, 0.2029, 0.8359], ["C", "2a", 0.3439, 0.8544, 0.8308], ["C", "2a", 0.3444, 0.5517, 0.2054], ["C", "2a", 0.4174, 0.035, 0.7637], ["C", "2a", 0.424, 0.0791, 0.5108], ["H", "2a", 0.0043, 0.9762, 0.6423], ["H", "2a", 0.0348, 0.0255, 0.2213], ["H", "2a", 0.1067, 0.2107, 0.9583], ["H", "2a", 0.1693, 0.4679, 0.602], ["H", "2a", 0.2701, 0.7428, 0.7584], ["H", "2a", 0.2796, 0.4332, 0.255], ["H", "2a", 0.2792, 0.5426, 0.0948], ["H", "2a", 0.2963, 0.6902, 0.2411], ["H", "2a", 0.4166, 0.0918, 0.2954], ["H", "2a", 0.4096, 0.6104, 0.4595], ["H", "2a", 0.4736, 0.7855, 0.9039], ["O", "2a", 0.0804, 0.8315, 0.9668], ["O", "2a", 0.3743, 0.3737, 0.8328], ["N", "2a", 0.1963, 0.127, 0.9096]], "relaxed_in": "r²SCAN+rVV10", "starting_structure": "a measured one from the Crystallography Open Database"}, "values": {"gap_slope_with_pressure_meV_per_GPa": -105, "gap_slope_with_log_volume_eV": 1.37, "least_direct_gap_slope_with_log_volume_eV": 1.48, "hydrostatic_bulk_modulus_GPa": 13.0}, "ground_state": {"method": "r²SCAN+rVV10", "program": "dft", "energy_above_hull_meV_per_atom": 147, "band_gap_eV": 3.96, "magnetic_order": "none"}, "notes_on_the_results": {"notes": ["With 2% less and more volume (steps of 0.02 in ln V), and the shape and atoms relaxed, the pressure changes by +0.28 and −0.24 GPa, which is a bulk modulus of 13.0 GPa. Each 1% of volume changes a by 0.38%, b by 0.36% and c by 0.23%, and the angles too.", "The r²SCAN+rVV10 gap changes by −27 meV when squeezed and by +28 meV when stretched, so dE/d ln V is 1.37 eV and dE/dP is −105.4 meV per GPa.", "The least direct gap changes by −30 meV when squeezed and by +29 meV when stretched, so its dE/d ln V is 1.48 eV and its dE/dP is −113.3 meV per GPa."]}, "run_times": {"this_property": ["r²SCAN+rVV10 relaxation in a fixed cell, 9 runs (50 atoms, 90 k-points): from 27 s (2 steps) to 1.7 min (10 steps) on 16 vCPUs (Intel Xeon), summing to 9.3 min.", "r²SCAN+rVV10 single point with band energies, 3 runs (50 atoms, 24 k-points, bands at 39 k-points): 15 to 18 s each on 16 vCPUs (Intel Xeon), summing to 51 s.", "Together these used 2.7 vCPU-hours."]}}